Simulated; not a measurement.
{"formula": "Y3Cu6Ga5", "space_group": "Immm", "property": "relaxed structure and formation energy", "method": {"name": "r²SCAN", "program": "dft", "known_error": "On alloys and other crystals with few anions or none in our tests, it missed measured formation enthalpies by 0.05 eV per atom and volumes by 1.5% on average. Its competing phases and elements may have used any of our builds. Put on one zero, their energies agreed within 0.13 meV per atom in nine of ten, but about one magnetic run in fifty ended in another state."}, "notes": ["A learned potential took the relaxation's first steps, and DFT finished it. No distortion of lower symmetry was looked for, except any that an order of spins or orbitals brings, so the crystal may be unstable against one.", "The hull is built from a list of measured and predicted phases of these elements, in the same method. Most of those were relaxed by a learned potential and then loosely by DFT, which in a few left the potential's cell as it was.", "In our tests the cohesive energies of 22 transition metals missed by 0.4 eV per atom on average, and a compound carries its elements' errors in proportion.", "The states at the Fermi level are averaged over about 0.1 eV.", "A label such as Y1 counts that element's sites, in the structure's order.", "The formation energy is relative to hcp Y (ferromagnetic in r²SCAN, unlike the real metal; the moments lower that metal by about 40 meV per Y atom), fcc Cu and α-Ga.", "Our list of phases has no other structure of this formula, so none was compared."], "values": {"formation_energy_eV_per_atom": -0.469, "energy_above_hull_meV_per_atom": 10, "cohesive_energy_eV_per_atom": 4.03, "band_gap_eV": 0.0, "states_at_fermi_level_per_eV_per_atom": 0.47, "unenhanced_sommerfeld_coefficient_mJ_per_K2_per_mol_of_atoms": 1.12, "density_g_per_cm3": 7.18, "volume_Å3_per_atom": 16.46, "magnetic_order": "none", "dimensions_of_bonding": 3, "is_polar": false, "nearest_neighbours_Å": {"Cu–Ga": 2.45, "Y–Cu": 2.93}, "neighbours": {"Y1": "8 Cu (4 at 2.93 and 4 at 3.44 Å) and 8 Ga at 3.19 Å", "Y2": "8 Cu (4 at 2.97, 2 at 2.98 and 2 at 3.23 Å) and 8 Ga (4 at 3.03, 2 at 3.09 and 2 at 3.28 Å)", "Cu1": "4 Ga (2 at 2.48 and 2 at 2.67 Å), 4 Cu at 2.71 Å and 4 Y (2 at 2.98 and 2 at 3.44 Å) [1 more Cu at 3.22 Å]", "Cu2": "4 Ga (2 at 2.45, 1 at 2.51 and 1 at 2.68 Å), 2 Cu at 2.71 Å and 4 Y (1 at 2.93, 2 at 2.97 and 1 at 3.23 Å)", "Ga1": "8 Cu (4 at 2.51 and 4 at 2.67 Å) and 4 Y at 3.28 Å", "Ga2": "4 Cu (2 at 2.45, 1 at 2.48 and 1 at 2.68 Å), 1 Ga at 2.53 Å and 5 Y (2 at 3.03, 1 at 3.09 and 2 at 3.19 Å)"}, "shortest_distances_of_other_pairs_Å": {"Y–Y": 3.77}, "lowest_mixture_of_other_formulas": [{"formula": "Y2Cu7Ga3", "space_group": "P2/m", "share_of_atoms": 0.714, "formation_energy_eV_per_atom": -0.37, "structure_is_by_analogy": true}, {"formula": "YGa2", "space_group": "P6/mmm", "share_of_atoms": 0.25, "formation_energy_eV_per_atom": -0.773, "structure_is_from": "the Materials Project"}, {"formula": "YCuGa", "space_group": "Pnma", "share_of_atoms": 0.036, "formation_energy_eV_per_atom": -0.58, "structure_is_from": "Alexandria"}], "energy_above_that_mixture_meV_per_atom": 10}, "structure": {"cell": {"a": 4.255, "b": 8.633, "c": 12.55}, "sites": [["Y", "2a", 0, 0, 0], ["Y", "4i", 0, 0, 0.3006], ["Cu", "4h", 0, 0.1866, 0.5], ["Cu", "8l", 0, 0.281, 0.1313], ["Ga", "2d", 0.5, 0, 0.5], ["Ga", "8l", 0, 0.3536, 0.3392]], "relaxed_in": "r²SCAN", "before_relaxation": {"source": "a guess, made by putting other elements into another crystal's structure, and relaxing or resizing it with learned potentials", "space_group": "Immm", "cell": {"a": 4.231, "b": 8.761, "c": 12.392}, "sites": [["Y", "2a", 0, 0, 0], ["Y", "4i", 0, 0, 0.3055], ["Cu", "4h", 0, 0.1964, 0.5], ["Cu", "8l", 0, 0.2795, 0.1281], ["Ga", "2d", 0.5, 0, 0.5], ["Ga", "8l", 0, 0.3526, 0.3344]]}}, "notes_on_the_results": {"notes": ["The relaxed crystal is itself among the listed phases, one built by analogy with a form of Pa₃Cu₆Ga₅.", "No lower state came from starting with parallel spins."]}, "run_times": {"relaxation_and_ground_state": ["The learned potential PET-MAD, first guess at the structure, which DFT may not use (14 atoms): 9 s on 4 vCPUs (Intel Xeon).", "r²SCAN single point, 4 runs (14 atoms): from 13 s (135 k-points, light settings) to 25 s (135 k-points, spin-polarised, light settings) on 4 vCPUs (AMD EPYC), summing to 77 s.", "r²SCAN single point (14 atoms, 400 k-points): 14 s on 16 vCPUs (AMD EPYC).", "r²SCAN relaxation (14 atoms, 189 k-points, 7 steps): 19 s on 16 vCPUs (AMD EPYC).", "r²SCAN single point with band energies (14 atoms, 288 k-points, bands at 193 k-points): 22 s on 16 vCPUs (AMD EPYC).", "Together these used 20 vCPU-minutes."]}}